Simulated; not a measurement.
{"reaction": "TaCl4(OSiH3) → TaCl3(OSiH3) + Cl", "what": "Loss of Cl from tetrachloro(siloxo)tantalum as a radical, in the gas", "ligands": {"OSiH3": "siloxo"}, "about": "Each species is calculated as one uncharged molecule in vacuum, in its lowest form found, whatever its form in a real solid, liquid or vapour. Molecules are chosen to fill series, and some have never been made.", "series": ["Loss of Cl from TaCl4Z as a radical, in the gas"], "method": {"program": "The DFT code, in Gaussian basis sets, with all electrons and scalar relativity (X2C).", "structures": "Shapes, conformers and spins were searched with the learned potential OrbMol-v2. The lowest few of each spin were then relaxed in PBE0-D3(BJ), which also gave the harmonic vibrations. That used x2c-TZVPPall on C and H, and the energies' basis on other atoms.", "energies": "Single points on those structures, each with a search for lower electronic states, in x2c-TZVPPall (quadruple zeta from K on) with added diffuse functions, and with no counterpoise correction. Open shells are unrestricted, and so is a singlet where that lowers it. Each species has the spin that is lowest in ωB97M-V, which is the main method. ωB97M(2) is a double hybrid. Its second-order term can fail badly for a partly filled d shell, above all in the first row.", "CCSD(T)": "On restricted Hartree–Fock orbitals, in x2c-TZVPPall, plus MP2's change on going to x2c-QZVPPall with added diffuse functions. Hf to Hg instead have cc-pwCVTZ-PP and cc-pwCVQZ-PP, with core potentials. The valence is correlated, with any shells just under it, and the rest is frozen. It isn't extrapolated to a complete basis.", "thermal_terms": "An ideal gas at 1 bar, of rigid rotors with PBE0-D3(BJ)'s unscaled harmonic vibrations. The entropy of modes under about 100 cm⁻¹ is damped by Grimme's formula. Only one conformer counts, so entropies and free energies of floppy molecules are rough. All the methods share these terms, and the spin–orbit shift.", "charges_and_bond_orders": "Intrinsic charges and spin populations come from the DFT code's own form of intrinsic atomic orbitals, and bond orders are Wiberg–Mayer indices in similar orbitals.", "spin_orbit_coupling": "Its shift is that of self-consistent two-component PBE0, in a triple-zeta basis with spin–orbit core potentials on heavy atoms. A light degenerate radical has its first-order lowering instead, and a free F, Cl or Br atom has its hydride's shift plus that lowering (an atom's from the DFT code's built-in PBE atom)."}, "check_against_measurements": "On 30 measured transition metals' bond enthalpies (nearly all to F, Cl or methyl, and none of them to Zr or Hf), ωB97M-V is off by a mean of 18 kJ/mol (4.8%), and passes the marks that were set beforehand. Its changes between like molecules are 23% off, and 47 of the 49 clear ones have the right sign. The other methods' mean errors are PBE0-D3(BJ) 3.7%, r²SCAN-D4 6.2%, ωB97M(2) 5.3%, CCSD(T) 3.8% on 25. CCSD(T)'s leaves out 1 case with a free Cu atom or opposed spins, withheld by a rule made after this check showed that such values can be far off.", "check_of_the_search": "Of 139 random reactions that were searched again, with 2.5 times the effort and other random starts, 0 of 263 species and 2 of 32 saddles came out over 4 kJ/mol lower. The largest fall in a barrier was 41 kJ/mol (13%). The reaction enthalpies moved by a mean of 0.1 kJ/mol (0.04%). That leaves out 1 whose repeat hadn't ended.", "products_less_reactants": {"enthalpy_at_298_K_kJ_per_mol": {"ωB97M-V": 366.8, "PBE0-D3(BJ)": 375.2, "r²SCAN-D4": 385.5, "ωB97M(2)": 375.9, "CCSD(T)": 371.5}, "agreement": "The 5 values agree on its sign. They span 19 kJ/mol, or 5% of ωB97M-V's.", "its_parts_kJ_per_mol": {"ωB97M-V electronic energy": 375.2, "spin–orbit shift": -6.1, "PBE0-D3(BJ) zero-point energy": -4.8, "heating to 298 K": 2.5}, "PBE0-D3(BJ)_entropy_at_298_K_J_per_mol_K": 147, "ωB97M-V_Gibbs_energy_at_1_bar_kJ_per_mol": {"298 K": 323, "500 K": 293, "700 K": 264}, "D3(BJ)_dispersion's_part_of_PBE0's_value_kJ_per_mol": 11.0}, "the_broken_bond_in_PBE0-D3(BJ)": {"ligand": "Cl", "distances_Å": {"Ta–Cl": 2.334}, "bond_order": 0.89, "relaxed_force_constant_N_per_m": 208, "ligand's_intrinsic_charge_e": -0.35, "ligand's_Bader_charge_e": -0.58, "electronic_energy_to_part_the_unrelaxed_fragments_kJ_per_mol": 454, "their_relaxation_afterwards_kJ_per_mol": {"the rest": -71, "the ligand": 0}}, "ceilings_on_the_rate": {"method": "A rough ceiling, as no path was searched: the equilibrium constant, times the rate at which the two products would rejoin if every collision of hard spheres 5 Å across did so, and at most kT/h. A barrier to rejoining, a change of spin or the need to line up makes the real rate lower, perhaps by powers of ten. It's the forward rate alone, in the high-pressure limit, so a small molecule at a reactor's pressure can be far slower, and a surface far faster. The rates aren't checked against measurements, and an error of 10 kJ/mol changes one 8-fold at 300 °C. The methods share their entropies, whose error can be tenfold too, and isn't in the spread.", "200 °C": {"log10_of_the_rate_per_s": {"ωB97M-V": -23.0, "PBE0-D3(BJ)": -23.9, "r²SCAN-D4": -25.1, "ωB97M(2)": -24.0, "CCSD(T)": -23.5}, "spread_across_methods_in_powers_of_ten": 2.1, "in_ωB97M-V": {"set_by": "the products' parting", "ΔH_kJ_per_mol": 367, "log10_of_the_prefactor_of_exp(−ΔH/RT)_per_s": 17.5}}, "300 °C": {"log10_of_the_rate_per_s": {"ωB97M-V": -16.0, "PBE0-D3(BJ)": -16.7, "r²SCAN-D4": -17.7, "ωB97M(2)": -16.8, "CCSD(T)": -16.4}, "spread_across_methods_in_powers_of_ten": 1.7, "in_ωB97M-V": {"set_by": "the products' parting", "ΔH_kJ_per_mol": 367, "log10_of_the_prefactor_of_exp(−ΔH/RT)_per_s": 17.4}}, "400 °C": {"log10_of_the_rate_per_s": {"ωB97M-V": -11.0, "PBE0-D3(BJ)": -11.7, "r²SCAN-D4": -12.5, "ωB97M(2)": -11.7, "CCSD(T)": -11.4}, "spread_across_methods_in_powers_of_ten": 1.5, "in_ωB97M-V": {"set_by": "the products' parting", "ΔH_kJ_per_mol": 366, "log10_of_the_prefactor_of_exp(−ΔH/RT)_per_s": 17.4}}}, "species": [{"species": "TaCl4(OSiH3)", "name": "tetrachloro(siloxo)tantalum", "formula": "H3Cl4OSiTa", "spin": "singlet", "starts_relaxed": {"by the learned potential": 24, "by DFT, until clearly higher": 4}, "in_PBE0-D3(BJ)": {"bonds_to_the_centre": [{"ligand": "Cl", "count": 2, "distances_Å": {"Ta–Cl": 2.283}, "bond_order": 1.01, "relaxed_force_constant_N_per_m": 236, "ligand's_intrinsic_charge_e": -0.28}, {"ligand": "Cl", "count": 1, "distances_Å": {"Ta–Cl": 2.334}, "bond_order": 0.89, "relaxed_force_constant_N_per_m": 208, "ligand's_intrinsic_charge_e": -0.35}, {"ligand": "Cl", "count": 1, "distances_Å": {"Ta–Cl": 2.324}, "bond_order": 0.91, "relaxed_force_constant_N_per_m": 218, "ligand's_intrinsic_charge_e": -0.33}, {"ligand": "OSiH3", "count": 1, "distances_Å": {"Ta–O": 1.831}, "bond_order": 1.14, "relaxed_force_constant_N_per_m": 470, "ligand's_intrinsic_charge_e": -0.21}], "angles_degrees": {"Cl–Ta–Cl": [89, 125, 177], "Cl–Ta–O": [91, 92, 117]}, "centre's_charge_e": {"intrinsic": 1.46, "Bader": 2.73}, "dipole_moment_D": 2.75, "highest_filled_level_eV": -8.75, "orbital_gap_eV": 5.41, "zero_point_energy_kJ_per_mol": 90.8, "entropy_at_298_K_J_per_mol_K": 464, "strongest_harmonic_infrared_bands_[cm⁻¹,km/mol]": [[361, 171], [400, 142], [924, 802], [1042, 312], [2262, 156]], "atoms_Å": "Ta 0.000 0.000 0.000; Cl 2.102 -0.891 0.022; Cl -0.701 -1.791 -1.323; Cl -1.659 -0.500 1.487; Cl 0.728 1.696 1.413; Si -0.883 1.771 -2.823; O -0.398 1.181 -1.341; H -1.173 0.609 -3.691; H 0.229 2.584 -3.359; H -2.090 2.595 -2.599"}}, {"species": "TaCl3(OSiH3)", "name": "trichloro(siloxo)tantalum", "formula": "H3Cl3OSiTa", "spin": "doublet", "⟨S²⟩_in_ωB97M-V": 0.752, "starts_relaxed": {"by the learned potential": 16, "by DFT, until clearly higher": 3}, "in_PBE0-D3(BJ)": {"bonds_to_the_centre": [{"ligand": "Cl", "count": 3, "distances_Å": {"Ta–Cl": 2.281}, "bond_order": 1.01, "relaxed_force_constant_N_per_m": 260, "ligand's_intrinsic_charge_e": -0.32}, {"ligand": "OSiH3", "count": 1, "distances_Å": {"Ta–O": 1.856}, "bond_order": 1.07, "relaxed_force_constant_N_per_m": 472, "ligand's_intrinsic_charge_e": -0.29}], "angles_degrees": {"Cl–Ta–Cl": [100, 127], "Cl–Ta–O": [101, 131]}, "centre's_charge_e": {"intrinsic": 1.27, "Bader": 2.32}, "centre's_intrinsic_spin_population": 0.92, "dipole_moment_D": 2.56, "highest_filled_level_eV": -5.57, "orbital_gap_eV": 3.06, "zero_point_energy_kJ_per_mol": 86.0, "entropy_at_298_K_J_per_mol_K": 446, "strongest_harmonic_infrared_bands_[cm⁻¹,km/mol]": [[392, 109], [714, 88], [943, 964], [1046, 393], [2249, 182]], "atoms_Å": "Ta 0.000 0.000 0.000; Cl 0.053 -1.374 -1.821; Cl 1.717 0.439 1.437; Cl -0.209 2.035 -1.027; Si -2.378 -1.524 2.063; O -1.169 -0.923 1.108; H -1.798 -1.862 3.382; H -2.925 -2.732 1.404; H -3.432 -0.492 2.209"}}, {"species": "Cl", "name": "chlorine atom", "formula": "Cl", "smiles": "[Cl]", "spin": "doublet", "⟨S²⟩_in_ωB97M-V": 0.752}], "run_times": ["search over shapes, conformers and spins, with the learned potential OrbMol-v2, 2 runs (9 to 10 atoms): 28 to 44 s each on 4 vCPUs (AMD EPYC).", "PBE0-D3(BJ) relaxations and vibrations, in the DFT code, 2 runs (9 to 10 atoms): 785 to 1,217 s each on 8 vCPUs (AMD EPYC).", "single points in four functionals, with PBE0's charges and bond orders, in the DFT code, 2 runs (9 to 10 atoms): 129 to 196 s each on 8 vCPUs (AMD EPYC, Intel Xeon).", "PBE0-D3(BJ) relaxations and vibrations, in the DFT code (1 atoms): 5 s on 4 vCPUs (Intel Xeon).", "single points in four functionals, with PBE0's charges and bond orders, in the DFT code (1 atoms): 7 s on 4 vCPUs (Intel Xeon).", "PBE0 single points without and with spin–orbit coupling, in the DFT code, 3 runs (2 to 10 atoms): 3 to 158 s each on 4 vCPUs (AMD EPYC).", "CCSD(T) in a triple-zeta basis, and MP2 in a quadruple-zeta one, in the DFT code, 2 runs (9 to 10 atoms): 329 to 812 s each on 16 vCPUs (AMD EPYC).", "CCSD(T) in a triple-zeta basis, and MP2 in a quadruple-zeta one, in the DFT code (1 atoms): 4 s on 4 vCPUs (AMD EPYC).", "PBE0-D3(BJ) single points of the two unrelaxed fragments, in the DFT code (9 atoms): 59 s on 4 vCPUs (AMD EPYC)."]}